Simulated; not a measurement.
{"film": "amorphous In–Ga–Zn oxide (In:Ga:Zn = 3:1:2)", "defect": "one added H", "method": "Plane-wave PAW DFT in VASP 6.6.1, with the potentials In_d, Ga_d_GW, Zn, O and H, at 450 eV, in a periodic amorphous cell of about 72 metal atoms, made self-consistent at the one k-point (¼, ¼, ¼). Each run begins with a rough one in PBEsol, which in a charged cell gives a BRMIX warning, as it starts from neutral atoms. Every run is a single point at a structure that r²SCAN relaxed in our DFT code, in a cell that a learned potential had quenched. A defect's structure is a minimum from a search about one site. It needn't be the lowest there, nor its charge the stable one. The cell has one defect for about 100 O, and a uniform background cancels any charge. Its O are matched to the perfect film's by the least movement, which also names any vacant site, and a distance from the defect is from the nearest of that site and its H. r²SCAN and LAK are meta-GGAs, and HSE06 is a screened hybrid. A shift is a core electron's binding energy, as XPS sees it, less its element's mean in the perfect cell. An initial-state shift has no hole, and is that of the depth of r²SCAN's 1s level, for the metals too. A shift with the hole comes from the cost in total energy of taking an electron from one atom's O 1s, In 3d, Ga 2p or Zn 2p shell and out of the cell, while the valence electrons relax, without spin, and the atoms and the other core electrons are held. That cost less the 1s level's depth is set against its mean over eight O, or two atoms of that metal, drawn at random from the perfect cell, and the difference is added to the initial-state shift. A defect's cell is aligned with the perfect one on the levels of the half of the atoms that lie furthest from the defect. The atoms described are any hydroxyl's O, the nearest metal to any H on metal and, where electrons are trapped, the nearby metal or pair of metals whose spheres gain most s electrons in r²SCAN. Beside an H, those must also match the metals that hold the electrons in our DFT code. If that leaves no O or no metal, the most changed one is added, which is that within 4 Å whose 1s level the defect moves most, up or down. In, Ga and Zn count as bonded to O within 2.65, 2.35 and 2.5 Å, and to H within 2.45, 2.2 and 2.25, and H to O within 1.3.", "film's_making": "The film is modelled by 7 cubic, periodic and stoichiometric cells of 168 atoms, with no surface and no hydrogen of their own. A learned potential cooled each from a melt, at 10 K/ps from 1,900 to 700 K, at no pressure. 1 more of this film's cells was dropped for beginning to crystallise. r²SCAN relaxed the cells to zero pressure, though a cube keeps a shear stress of about 1 GPa, and aged them: it put a vacancy (neutral, and +2) or a proton at each O, or a hydride beside each metal atom, relaxed, undid that and relaxed again, and kept any form that was over 0.04 eV lower with no O–O or metal–metal bond. A wider search can still find lower ones. A sputtered or ALD film isn't made so, and its structure may differ.", "known_errors": "An initial-state shift can have the wrong sign beside a defect: in our first 450 or so defects, r²SCAN's hole added 0.4 to 1.0 eV at a hydroxyl, and took 0.3 to 1.0 eV from a metal with trapped electrons, 0.2 ± 0.1 from a hydride's metal and 0.1 ± 0.2 from an O beside a vacancy. Beside a charged defect that was alone, with no free carriers, the shifts would be roughly 0.2 eV higher for each positive charge and lower for each negative one, which can be 100% of them, and that isn't added. The few drawn atoms leave the zero of the shifts with a hole unsure by about 0.04 eV, or 8% of a shift of 0.5 eV. In five defects' cells, a cutoff of 600 eV or four k-points moved r²SCAN's shifts by at most 0.01 eV, or 2% of their mean size. Between gases, such shifts were within about 5% of those of PySCF with all electrons, though each metal had only two or three gases. No larger cell was tried, and no second code has repeated a film.", "lab_check": "Against hydroxyls' measured O 1s shifts in eight crystalline hydroxides and oxyhydroxides, r²SCAN's were 14% (0.16 eV) off on average, mostly too small, which passes our bar of 25%. LAK's and HSE06's were 12% off. In amorphous InGaZnO₄, ZnGa₂O₄ and ZnAl₂O₄, seven separations of O 1s from a metal's line, less the same in that metal's own oxide, were 92% (0.23 eV) off in r²SCAN, which misses that bar, though the sources themselves scatter by 0.1 to 0.3 eV. The shifts of metal–metal bonds in GaSe and InSe had the right sign and were 33% too small, but are too few for a test. No shift at a vacancy or a hydride was checked.", "series": "XPS shifts: added H atoms in amorphous In–Ga–Zn oxide (In:Ga:Zn = 3:1:2)", "cell": {"name": "cell 3, site 82", "atoms_with_no_defect": "In36 Ga12 Zn24 O96", "side_Å": 13.04, "film's_density_g/cm³": 6.19}, "charge": "−1", "hydrogen_is": "H on metal", "atoms_within_4_Å_of_the_defect_or_described_below,_by_their_numbers_in_this_cell,_xyz_in_Å": "H 168: 0.00 0.00 0.00; Ga 43: -0.37 1.20 -1.12; In 19: -0.28 -0.77 1.72; Zn 68: 1.57 -1.13 -0.96; O 115: 0.53 0.06 -2.35; O 84: -2.19 0.69 -0.82; O 134: 0.93 -2.21 0.62; O 159: 1.26 0.66 2.05; O 133: 0.63 2.59 -0.32; O 120: -1.94 -2.19 0.56; Ga 38: 1.40 2.34 1.36; O 82: -2.04 -0.01 2.46; O 130: 3.27 -0.38 -0.65; In 23: -0.41 -3.34 -0.56; O 75: -1.88 2.73 1.08; In 1: -3.05 -1.33 -1.09; O 107: 1.01 -2.65 -2.13; In 18: -3.23 1.15 1.19; O 89: -1.04 2.62 -2.30; O 86: 0.63 -1.68 3.39; O 74: -1.74 -2.72 -2.09; In 2: -0.35 -1.63 -3.49", "about_this_form": ["This form is a minimum in r²SCAN, but not in HSE06. Relaxing it in HSE06 in our DFT code led to another structure, with a move of 0.8 Å and a formation energy about 0.1 eV lower. All values here, HSE06's included, are at r²SCAN's structure.", "This form came from a search for H on metal, which usually isn't the lowest at this charge: in r²SCAN a hydroxyl beside a metal–metal bond is often lower."], "atoms": [{"line": "O 1s of atom 159", "is": "the most changed O within 4 Å", "neighbours_(and_how_many_O_each_metal_has)": "Ga at 1.82 Å (4 O), In at 2.13 Å (5 O), In at 2.17 Å (6 O)", "from_the_defect_Å": 2.49, "in_the_perfect_film": "Ga at 1.82 Å (4 O), In at 2.10 Å (5 O), In at 2.13 Å (6 O)", "moved_from_there_Å": 0.5, "initial-state_shift_in_r²SCAN_eV": -0.66, "of_which_the_change_from_the_perfect_film_eV": -0.48, "shift_with_the_hole_eV": {"r²SCAN": -0.53, "LAK": -0.51, "HSE06": -0.55}}, {"line": "Ga 2p of atom 43", "is": "the nearest metal to an H on metal", "neighbours": "O at 1.89, 1.90, 1.91 and 1.96 Å; H at 1.68 Å; nearest metal Zn at 3.04 Å", "from_the_defect_Å": 1.68, "in_the_perfect_film": "O at 1.84, 1.85, 1.87 and 1.88 Å; nearest metal In at 3.17 Å", "moved_from_there_Å": 0.06, "initial-state_shift_in_r²SCAN_eV": 0.22, "of_which_the_change_from_the_perfect_film_eV": -0.12, "shift_with_the_hole_eV": {"r²SCAN": -0.01, "LAK": 0.01, "HSE06": -0.02}}], "other_atoms_within_4_Å": {"columns": "the atom (and its neighbours), its distance from the defect in Å, its initial-state shift in r²SCAN, and the change in that from the perfect film, in eV", "rows": ["In 19 (5 O and 1 H, was 6 O) 1.90 -0.12 0.11", "Zn 68 (4 O and 1 H, was 4 O) 2.16 0.15 0.12", "O 115 (InGaZn2) 2.41 0.39 -0.12", "O 84 (In3Ga) 2.44 0.26 -0.04", "O 134 (In3Zn) 2.47 0.06 -0.20", "O 133 (In2Ga2) 2.69 0.29 -0.32", "O 120 (In3Ga) 2.98 0.54 -0.03", "Ga 38 (4 O) 3.05 -0.10 -0.21", "O 82 (In3) 3.19 -0.08 0.17", "O 130 (In2Zn) 3.36 -0.05 0.14", "In 23 (5 O) 3.41 0.18 -0.01", "O 75 (In2Ga) 3.49 -0.05 -0.10", "In 1 (6 O) 3.50 0.11 0.09", "O 107 (In2Zn2) 3.55 -0.10 0.04", "In 18 (6 O) 3.63 0.04 -0.01", "O 89 (In3GaZn, was In2Ga) 3.64 0.44 -0.19", "O 86 (In3Zn) 3.83 -0.50 -0.42", "O 74 (In3Ga) 3.84 0.20 0.02", "In 2 (6 O) 3.87 -0.07 0.03"]}, "initial-state_shifts_in_r²SCAN_of_the_cell's_96_O": {"mean_change_from_the_perfect_film_of_the_13_within_4_Å_eV": -0.12, "greatest_eV": {"here": 0.91, "at_the_same_sites_in_the_perfect_film": 0.95}, "number_over_+0.8_eV": {"here": 1, "at_the_same_sites_in_the_perfect_film": 2}}, "rough_addition_to_the_shifts_beside_the_defect_if_it_were_alone,_with_no_background_or_free_carriers,_as_a_point_charge_in_the_film's_calculated_static_permittivity_eV": -0.18, "mean_seconds_for_one_hole_on_16_vCPUs,_with_the_last_two_starting_from_r²SCAN's_orbitals": {"the start in PBEsol": 328, "r²SCAN": 505, "LAK": 810, "HSE06": 3768}, "run_times": ["r²SCAN ground state, with core levels and field gradients, in VASP, 2 runs (168 to 169 atoms): 455 to 530 s each on 16 vCPUs (AMD EPYC, Intel Xeon).", "single points with a core hole in r²SCAN, then LAK, then HSE06, in VASP, 2 runs (169 atoms): 4,949 to 5,879 s each on 16 vCPUs (AMD EPYC).", "LAK ground state, with core levels and field gradients, in VASP (169 atoms): 852 s on 16 vCPUs (AMD EPYC).", "HSE06 ground state, with core levels and field gradients, in VASP (169 atoms): 2,704 s on 16 vCPUs (AMD EPYC)."]}